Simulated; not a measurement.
{"formula": "BaSr2F7", "space_group": "C2/m", "property": "electric field gradients and quadrupole couplings", "method": {"name": "r²SCAN", "program": "dft", "known_error": "In our tests on 74 crystals, none a known magnet or with a U, 83 quadrupole couplings lay typically 10% from the measured ones, but small ones can be far off, and in four salts with nearly degenerate d orbitals Fe's Mössbauer splittings were mostly 1.6 to 3 times too large."}, "notes": ["The gradients are for atoms at rest. Vzz is the tensor's principal value of largest size. A coupling is the size of eQVzz/h, for the isotope's tabulated quadrupole moment Q (Stone, IAEA, INDC(NDS)-0833, 2021). A site's number counts its element's sites in the structure's order.", "The gradients are those of the magnetic state, whose order, uneven filling of the orbitals or slight distortion can give a site a gradient or an asymmetry that the structure's symmetry forbids. Where it makes a site's atoms differ, the largest is given. An NQR line leaves out the hyperfine field of that order, which would split it.", "The remaining notes are on the crystal's structure and ground state.", "Where the moments lie on non-metals, the gap in r²SCAN can be far narrower than a hybrid functional's.", "r²SCAN can choose the wrong magnetic order, or give one to a crystal that really has none."], "caution": "The crystal's structure or ground state is in some doubt; see the notes after the results.", "values": {"sites": {"Ba": {"Vzz_1e21_V_per_m2": -1.9, "asymmetry": 0.17, "Vzz_axis": "along c (towards a neighbouring F)", "isotope": "137Ba", "quadrupole_coupling_size_MHz": 10.8, "highest_NQR_line_MHz": 5.44}, "Sr": {"Vzz_1e21_V_per_m2": 3.15, "asymmetry": 0.13, "isotope": "87Sr", "quadrupole_coupling_size_MHz": 23.3, "highest_NQR_line_MHz": 3.87}, "F1": {"Vzz_1e21_V_per_m2": 27.2, "asymmetry": 0.12}, "F2": {"Vzz_1e21_V_per_m2": -0.55, "asymmetry": 0.77}, "F3": {"Vzz_1e21_V_per_m2": 10.2, "asymmetry": 0.04}, "F4": {"Vzz_1e21_V_per_m2": 0.52, "asymmetry": 0.01}}}, "structure": {"cell": {"a": 7.273, "b": 4.216, "c": 11.528, "beta": 91.97}, "sites": [["Ba", "2a", 0, 0, 0], ["Sr", "4i", 0.3498, 0, 0.3026], ["F", "2d", 0, 0.5, 0.5], ["F", "4i", 0.0117, 0, 0.2333], ["F", "4i", 0.3075, 0, 0.6391], ["F", "4i", 0.3386, 0, 0.0863]], "relaxed_in": "r²SCAN", "starting_structure": "a calculated one from the Alexandria database"}, "ground_state": {"method": "r²SCAN", "program": "dft", "energy_above_hull_meV_per_atom": 66, "magnetic_order": "ferromagnetic", "kind_of_order_is_decided_in_this_method": false}, "notes_on_the_results": {"notes": ["The remaining notes are on the crystal's structure and ground state.", "The crystal's relaxation began in space group R-3m with 10 atoms in the primitive cell, and didn't keep that symmetry.", "The magnetic order is undecided, since the lowest states are too close to rank with confidence.", "The gap depends on the order: in r²SCAN and on the same k-points, another state, with opposed spins and no net moment, has a gap that is 0.09 eV wider."]}, "run_times": {"this_property": ["r²SCAN single point with electric field gradients (20 atoms, 392 k-points, spin-polarised): 82 s on 16 vCPUs (AMD EPYC)."]}}